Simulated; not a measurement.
{"formula": "Rb3Sc2USe6", "space_group": "C2/m", "property": "Bader charges", "method": {"name": "r²SCAN+rVV10, with Bader's analysis of the density", "program": "our DFT code", "known_error": "In our tests on over 100 crystals, our DFT code's and VASP's mean charges of an element differed by 0.01 e in the median, and by about 0.3 e at most, in perchlorates, where our DFT code's match a calculation with all the electrons."}, "notes": ["A Bader charge is not an oxidation state: in a salt it's usually smaller, and in an alloy it also counts how the atoms share the space.", "Our own script averages the atoms' charges, and gives any maximum of the density on a bond between two like atoms of a non-metal or metalloid to those atoms.", "The values leave out spin–orbit coupling.", "The remaining notes are on the crystal's structure and ground state.", "A partly filled 5f shell has several states in r²SCAN, and a calculation can end in one that is up to 0.1 eV per atom above the lowest, with another gap and another ranking of the magnetic orders.", "The ground state's moments on uranium are the spins alone, without the orbital moments that spin–orbit coupling brings. The real moments on uranium, and their order, may be quite different, or they may vanish.", "r²SCAN puts the filled 5f levels of uranium too high and the empty ones too low, so the real gap may be much wider than r²SCAN's.", "r²SCAN+rVV10 can choose the wrong magnetic order, or give one to a crystal that really has none."], "caution": "The crystal's structure or ground state is in some doubt; see the notes after the results.", "values": {"mean_charges_e": {"Rb": 0.78, "Sc": 1.82, "U": 1.86, "Se": -1.3}, "mean_basin_volumes_Å3": {"Rb": 27.7, "Sc": 11.2, "U": 22.2, "Se": 36.2}}, "structure": {"cell": {"a": 7.114, "b": 12.321, "c": 8.231, "beta": 106.79}, "sites": [["Rb", "2a", 0, 0, 0], ["Rb", "4g", 0, 0.3371, 0], ["Sc", "4h", 0, 0.1671, 0.5], ["U", "2d", 0, 0.5, 0.5], ["Se", "4i", 0.2127, 0, 0.6912], ["Se", "8j", 0.2399, 0.3245, 0.6928]], "relaxed_in": "r²SCAN+rVV10", "starting_structure": "a calculated one from the Alexandria database"}, "ground_state": {"method": "r²SCAN+rVV10", "program": "our DFT code", "energy_above_hull_meV_per_atom": 12, "magnetic_order": "ferromagnetic", "kind_of_order_is_decided_in_this_method": false}, "notes_on_the_results": {"notes": ["The remaining notes are on the crystal's structure and ground state.", "The magnetic order is undecided, since the lowest states are too close to rank with confidence.", "The gap depends on the order: in r²SCAN+rVV10 and on the same k-points, another state, with opposed spins and no net moment, has a gap of 0.28 eV."]}, "run_times": {"this_property": ["Our DFT code, r²SCAN+rVV10 single point with Bader charges (12 atoms, 192 k-points, spin-polarised): 1.9 min on 16 vCPUs (Intel Xeon)."]}}